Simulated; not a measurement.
{"formula": "HgCd2Te3", "space_group": "Cmc2_1", "property": "point defect", "of": {"defect": "Cd vacancy"}, "method": {"name": "HSE06 supercell at one k-point, with the atoms held where r²SCAN+rVV10 left them after a search in PBEsol, and corrected for its size", "program": "VASP 6.6.1, with our DFT code for the band gap and the permittivities, and pydefect 0.10.1 for the correction"}, "notes": ["Charges from +4 to −2 were calculated, in a supercell of 48 atoms whose images lie 11.0 Å apart. There, at one mean-value k-point, away from Γ, VASP relaxed 38 defect structures with PBEsol, and then, with r²SCAN+rVV10, the best at each charge that the defect held. A relaxation stops, often at its first step in the second functional, once it is predicted to gain under 4 meV more in the first or 8 meV in the second, and that gain is counted. One that runs out of steps may have up to 50 meV left. The size correction (after Kumagai and Oba) uses a static permittivity of 12.5 to 13.5 by axis.", "The remaining notes are on the crystal's structure and ground state.", "The ground state's two gaps alone don't show whether spin–orbit coupling has inverted the bands.", "Without spin–orbit coupling, a narrow gap in r²SCAN+rVV10 of a compound of Sb, Te, Hg or Tl can be too wide as well as too narrow.", "With spin–orbit coupling a gap in r²SCAN+rVV10 is usually too narrow, unless the bands are inverted, so it needn't be nearer the real one than the gap without."], "caution": "Some of these results are doubtful; see the notes after them.", "values": {"host_band_gap_eV": 1.06, "stable_charges": [2, 0, -2], "further_charges_may_be_stable": true, "transition_levels": [{"charges": "+2/0", "above_valence_band_eV": 0.2, "below_conduction_band_eV": 0.87}, {"charges": "0/-2", "above_valence_band_eV": 0.44, "below_conduction_band_eV": 0.62}]}, "structure": {"cell": {"a": 13.802, "b": 7.971, "c": 7.563}, "sites": [["Hg", "4a", 0, 0.1668, 0], ["Cd", "8b", 0.1669, 0.3333, 0.4988], ["Te", "4a", 0, 0.167, 0.374], ["Te", "8b", 0.1669, 0.3338, 0.8723]], "relaxed_in": "r²SCAN+rVV10", "starting_structure": "a calculated one from the Open Quantum Materials Database"}, "ground_state": {"method": "r²SCAN+rVV10", "program": "our DFT code", "energy_above_hull_meV_per_atom": 8, "magnetic_order": "none"}, "notes_on_the_results": {"notes": ["VASP then ran HSE06 on six of the defect's structures and on the perfect cell, with the atoms held. Those are the states that were stable in r²SCAN or might become so, and the hybrid hasn't tested any other charge. The valence-band top is the perfect cell's highest level, moved by r²SCAN's step from its k-point to the true top, and the gap of 1.1 eV is HSE06's by our DFT code. These values leave out spin–orbit coupling, which narrows the ground state's gap by 0.25 eV.", "As the Fermi level rises through the gap, the defect's charge goes from +2 to 0, then −2. (+2/0) lies 0.20 eV above the valence-band top and 0.87 eV below the conduction-band bottom. It takes more than one electron at once (negative U), and there the charge +1 lies 0.35 eV higher. (0/−2) lies 0.44 eV above the valence-band top and 0.62 eV below the conduction-band bottom. It takes more than one electron at once, but there the charge −1 lies 0.09 eV higher, so near that a negative U isn't shown.", "Counting from the valence-band top, the study from r²SCAN+rVV10's energies, in the same gap, has (0/−2) at 0.31 eV.", "At a charge of −2, its 4 nearest Te (at first 2.82 Å away) move about 0.3 Å inwards. At a charge of 0, its 4 nearest Te (at first 2.82 Å away) move by 0.3 to 0.7 Å inwards, and two Te have formed a bond of 2.82 Å. At a charge of +2, one Te atom nearby moves 3.5 Å, into the empty site, and then has 3 Te at 2.93 Å.", "At a charge of 0 or above, the vacancy's holes can bond the anions around it in many ways. So further starting structures brought those anions together, or moved one towards the empty site. The most promising new structures, if any, were also relaxed in r²SCAN+rVV10, and count where it finds them clearly lower. A still lower one isn't ruled out. That near the valence-band top, and at so high a charge, (+2/0) may not lie in the gap at all, given the error of the correction for the cell's size.", "At a charge of +2 it has in effect become Te on Cd's site beside a vacancy of Te. No barrier to that change was calculated, so a plain vacancy may persist, with other levels. Only the nearest neighbours are listed, so longer bonds may be left out.", "Another form of this crystal is 4 meV per atom lower, so this one may be unstable to a distortion that this supercell can't hold."], "on_the_method": {"known_error": "This sort of defect wasn't checked systematically, but donors' levels deeper than 0.1 eV were 0.3 eV from measured ones on average, and anion vacancies' 0.5 eV."}}, "run_times": {"this_property": ["Our DFT code, r²SCAN single point, 2 runs (12 atoms): 16 s (3×3×3 k-mesh) and 32 s (90 k-points) on 4 vCPUs (AMD EPYC).", "Our DFT code, r²SCAN single point with band energies (12 atoms, 60 k-points, bands at 70 k-points): 29 s on 16 vCPUs (AMD EPYC).", "Our DFT code, r²SCAN single point with band energies (12 atoms, 60 k-points, bands at 4 k-points): 26 s on 4 vCPUs (AMD EPYC).", "Our DFT code, HSE06 single point (12 atoms, 36 k-points): 2.9 min on 16 vCPUs (AMD EPYC).", "Our DFT code, r²SCAN single point with band energies (12 atoms, 60 k-points, bands at 4 k-points): 28 s on 4 vCPUs (AMD EPYC).", "Our DFT code, r²SCAN DFPT Γ-point phonons, permittivity and Born charges with their ground state (12 atoms, 90 k-points, further k-points of its own for the field's response): 3.2 min on 16 vCPUs (AMD EPYC).", "pydefect, finite-size charge corrections, 38 runs: 2 to 3 s each on 4 vCPUs, summing to 81 s.", "Its runs, timed or not, include those on the perfect crystal, and the semilocal search for the defect's structures."]}}